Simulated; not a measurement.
{"series": "Capture at the levels of S_O–H_i in β-Ga₂O₃", "what_changes": "the charge", "about": "These values are gathered from the members' own records, and the series may have further members that aren't given here. A pair of members is compared in the methods that have both. The methods disagree on it if two put it in opposite orders, each by more than any stated margin, and it's otherwise too close to tell if one is within that margin. Signs are counted likewise. A percentage is null where the mean size is within the margin. Agreement between methods doesn't show that they're right.", "quantities": [{"quantity": "the level above the valence band, in eV", "methods_and_checks": ["DFT, in supercells of 120 to 224 sites, with the screened hybrid HSE06, r²SCAN with 1/ε∞ of exact exchange (DD-r²SCAN), the middle-range hybrid HISS and plain r²SCAN. Each has its own band edges and its own curves, along the line between the two charges' minima. A small v is a vacancy. HSE06's levels passed their lab check, missing 55 measured ones, mostly in Si, Ge and GaN, by 0.13 eV on average (10% of the gap), while HISS's and r²SCAN's failed it. HSE06's differences within a host missed by 0.14 eV, nearly their own mean size, its only three in oxides were about 0.4 eV too shallow, and no gate oxide or silicon nitride was checked."], "members": [{"member": "(+3/+2)", "note": "It lies on site 1 of O's 3 kinds (3 Ga at a mean 1.91 Å in the crystal). +2 is never the stable charge. Its own record has further notes.", "DD-r²SCAN": 2.43, "HISS": 2.52, "r²SCAN": 0.69}, {"member": "(+2/+1)", "note": "It lies on site 1 of O's 3 kinds (3 Ga at a mean 1.91 Å in the crystal). +2 is never the stable charge. Its own record has further notes.", "HSE06": 0.75, "HISS": 1.31, "r²SCAN": 0.08}]}, {"quantity": "the mean of the two charges' relaxation energies, in eV", "methods_and_checks": ["DFT, in supercells of 120 to 224 sites, with the screened hybrid HSE06, r²SCAN with 1/ε∞ of exact exchange (DD-r²SCAN), the middle-range hybrid HISS and plain r²SCAN. Each has its own band edges and its own curves, along the line between the two charges' minima. A small v is a vacancy. These missed their lab check: 20 in HSE06, mostly in GaN, were too large by 0.17 eV on average (53% of their mean), as an offset and not a factor, though changes within a host were good to 28%."], "members": [{"member": "(+3/+2)", "note": "It lies on site 1 of O's 3 kinds (3 Ga at a mean 1.91 Å in the crystal). +2 is never the stable charge. Its own record has further notes. HSE06's, DD-r²SCAN's, HISS's and r²SCAN's rest on an extended curve. In r²SCAN the relaxation energy of S_O–H_i(+3) is from a calculated point that the curves leave out, where the carrier has partly spread.", "HSE06": 2.68, "HISS": 3.22}, {"member": "(+2/+1)", "note": "It lies on site 1 of O's 3 kinds (3 Ga at a mean 1.91 Å in the crystal). +2 is never the stable charge. Its own record has further notes. r²SCAN's rests on an extended curve.", "HSE06": 1.05, "HISS": 1.12, "r²SCAN": 0.8}]}, {"quantity": "the classical barrier to capturing an electron, in eV, where the level is in the gap and the curves give one under 2.5", "methods_and_checks": ["DFT, in supercells of 120 to 224 sites, with the screened hybrid HSE06, r²SCAN with 1/ε∞ of exact exchange (DD-r²SCAN), the middle-range hybrid HISS and plain r²SCAN. Each has its own band edges and its own curves, along the line between the two charges' minima. A small v is a vacancy. These missed their lab check: half of 16 in HSE06 were 0.12 to 2.3 eV where the measured activation energy is under 0.09, so a high one doesn't show that the real capture is slow."], "members": [{"member": "(+3/+2)", "note": "It lies on site 1 of O's 3 kinds (3 Ga at a mean 1.91 Å in the crystal). +2 is never the stable charge. Its own record has further notes. HSE06's, DD-r²SCAN's, HISS's and r²SCAN's rest on an extended curve.", "HSE06": 0.0, "DD-r²SCAN": 0.02, "HISS": 0.0, "r²SCAN": 0.01}, {"member": "(+2/+1)", "note": "It lies on site 1 of O's 3 kinds (3 Ga at a mean 1.91 Å in the crystal). +2 is never the stable charge. Its own record has further notes. HSE06's rests on an extended curve."}]}, {"quantity": "the classical barrier to capturing a hole, in eV, where the level is in the gap and the curves give one under 2.5", "methods_and_checks": ["DFT, in supercells of 120 to 224 sites, with the screened hybrid HSE06, r²SCAN with 1/ε∞ of exact exchange (DD-r²SCAN), the middle-range hybrid HISS and plain r²SCAN. Each has its own band edges and its own curves, along the line between the two charges' minima. A small v is a vacancy. These missed their lab check: half of 16 in HSE06 were 0.12 to 2.3 eV where the measured activation energy is under 0.09, so a high one doesn't show that the real capture is slow."], "members": [{"member": "(+3/+2)", "note": "It lies on site 1 of O's 3 kinds (3 Ga at a mean 1.91 Å in the crystal). +2 is never the stable charge. Its own record has further notes."}, {"member": "(+2/+1)", "note": "It lies on site 1 of O's 3 kinds (3 Ga at a mean 1.91 Å in the crystal). +2 is never the stable charge. Its own record has further notes. r²SCAN's rests on an extended curve.", "HSE06": 0.01, "HISS": 0.01}]}]}